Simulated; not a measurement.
{"formula": "Ti2CS", "space_group": "P6_3/mmc", "property": "the elastic constants, and the bulk, shear and Young's moduli", "method": {"name": "small strains, starting from the crystal as relaxed in rVV10", "program": "VASP 6.6.1", "run_in": "rVV10", "as_run": ["VASP strained the relaxed crystal, in rVV10."], "in_general": "The cell is strained slightly along each independent direction, its atoms are relaxed, and the elastic constants are read from the stresses, in the ground state's own method and magnetic order. The moduli are Hill's means for a dense polycrystal at 0 K. They say how a perfect crystal gives at first, and nothing of when it yields or breaks. Our DFT code, VASP or ABINIT gives the forces and stresses, and our own scripts fit the constants to them. Outside our DFT code they also relax the atoms, and they correct VASP's stress for its cutoff."}, "notes": ["VASP strained the relaxed crystal, in rVV10."], "structure": {"cell": {"a": 3.228, "c": 11.317}, "sites": [["Ti", "4f", "1/3", "2/3", 0.5986], ["C", "2a", 0, 0, 0], ["S", "2c", "1/3", "2/3", 0.25]], "relaxed_in": "rVV10", "starting_structure": "a measured one from the Crystallography Open Database"}, "values": {"bulk_modulus_in_GPa": 174, "shear_modulus_in_GPa": 127, "Young's_modulus_in_GPa": 306}, "notes_on_the_results": {"notes": ["Elastic constants in GPa (atoms relaxed under strains of about 2%, x along a and y in the plane of a and b): C₁₁ = 320, C₁₂ = 94.1, C₁₃ = 98.4, C₃₃ = 343, C₄₄ = 148.", "A polycrystal, by Hill's mean: bulk modulus 174 GPa, shear modulus 127 GPa, Young's modulus 306 GPa, Poisson's ratio 0.21."]}, "run_times": {"this_calculation": ["The learned potential PET-OMat, finite-difference Hessian to precondition DFT's relaxation, 4 runs (8 atoms): 7 to 8 s each on 4 vCPUs (AMD EPYC), summing to 31 s.", "VASP, rVV10 relaxation in a fixed cell for the elastic constants, 4 runs (8 atoms, 2,646 k-points, 3 steps): 7.5 to 29 min each on 16 vCPUs, summing to 69 min.", "Together these used 18 vCPU-hours."]}}